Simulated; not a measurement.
{"formula": "Ba4As2Te", "space_group": "I4_1/amd", "property": "electric field gradients and quadrupole couplings", "method": {"name": "r²SCAN+rVV10", "program": "dft", "known_error": "In our tests on 74 crystals, 83 quadrupole couplings of various elements lay typically 10% from the measured ones, and within 25% four times in five, though small ones can be far off."}, "notes": ["The gradients are for atoms at rest. Vzz is the tensor's principal value of largest size. A coupling is the size of eQVzz/h, for the isotope's tabulated quadrupole moment Q (Stone, IAEA, INDC(NDS)-0833, 2021).", "Spin–orbit coupling is left out, which can move the gradients at and beside Te. In our tests it moved some heavy elements' by next to nothing, and Bi's in Bi₂Se₃ by over half.", "The remaining notes are on the crystal's structure and ground state.", "Without spin–orbit coupling, a narrow gap in r²SCAN+rVV10 of a compound of Sb, Te, Hg or Tl can be too wide as well as too narrow."], "caution": "Some of these results are doubtful; see the notes after them.", "values": {"sites": {"Ba": {"Vzz_1e21_V_per_m2": 1.31, "asymmetry": 0.29, "isotope": "137Ba", "quadrupole_coupling_size_MHz": 7.47, "highest_NQR_line_MHz": 3.79}, "As": {"Vzz_1e21_V_per_m2": -3.88, "asymmetry": 0.93, "Vzz_axis": "towards a neighbouring Ba", "isotope": "75As", "quadrupole_coupling_size_MHz": 29.2, "highest_NQR_line_MHz": 16.6}, "Te": {"Vzz_1e21_V_per_m2": 5.22, "asymmetry": 0.0}}}, "structure": {"origin_choice": 2, "cell": {"a": 10.544, "c": 10.757}, "sites": [["Ba", "16h", 0, 0.067, 0.7124], ["As", "8c", 0, 0, 0], ["Te", "4b", 0, 0.25, 0.375]], "relaxed_in": "r²SCAN+rVV10", "starting_structure": "a calculated one from the Alexandria database"}, "ground_state": {"method": "r²SCAN+rVV10", "program": "dft", "energy_above_hull_meV_per_atom": 77, "magnetic_order": "none"}, "notes_on_the_results": {"notes": ["By Löwdin's projections, As's p orbital along the axis of Vzz holds 1.35 electrons, and the two across it 1.35 each on average. These counts move charge from anions to cations, so they compare only between sites with like neighbours, and to about 0.03 electron. In our tests an imbalance of under 0.2 electron followed the gradient poorly.", "Where the asymmetry is near 1, Vzz's sign and axis say little."]}, "run_times": {"this_property": ["r²SCAN+rVV10 single point with electric field gradients (14 atoms, 4×4×4 k-mesh): 27 s on 4 vCPUs (AMD EPYC).", "r²SCAN+rVV10 single point (14 atoms, 4×4×4 k-mesh): 35 s on 4 vCPUs (AMD EPYC).", "Together these used 4.1 vCPU-minutes."]}}